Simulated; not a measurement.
{"formula": "Ag3ReBr7", "space_group": "Cm", "property": "refractive index and optical absorption", "method": {"name": "r²SCAN+rVV10 by independent particles, moved to HSE06's gap, without excitons, local fields, phonons or spin–orbit coupling", "program": "dft", "known_error": "We have no test on magnets, and in our tests on 54 other crystals with direct gaps over 1.2 eV, it missed the refractive index measured below the gap by 3% on average."}, "notes": ["In a magnet one shift for all transitions is crude, and those within an ion's own shell, which colour many such crystals, are missing. If p, d or f levels of Re form a band edge, spin–orbit coupling mixes them, which can brighten a weak or forbidden transition, though not one that parity forbids, and can shrink the spread between polarisations.", "Spin–orbit coupling, which is left out, may change the gap and this spectrum.", "The onsets share the error of HSE06's gap. In our one test on a magnet of a 4d or 5d metal HSE06's gap was about 2 eV wider than the measured one, and in 44 magnetic insulators of 3d metals it missed by 0.7 eV on average.", "The remaining notes are on the crystal's structure and ground state.", "A non-collinear magnetic order, of which none was calculated, may be lower.", "Without a U, the gap in r²SCAN+rVV10 of a compound with moments on an open d shell can be several times too narrow.", "With spin–orbit coupling a gap in r²SCAN+rVV10 is usually too narrow, so it needn't be nearer the real one than the gap without.", "The magnetic orders were compared without spin–orbit coupling, which is strong on Re, and can change which is lowest.", "r²SCAN+rVV10 can choose the wrong magnetic order, or give one to a crystal that really has none."], "caution": "The crystal's structure or ground state is in some doubt; see the notes after the results.", "values": {"refractive_index_at_long_wavelengths": 2.2, "electronic_permittivity": 4.85, "refractive_index_at_589_nm": 2.4, "refractive_index_at_589_nm_by_polarisation": {"at 22° from c": 2.37, "at 56° from b": 2.41, "at 37° from b": 2.42}, "birefringence_at_long_wavelengths": 0.039, "birefringence_at_589_nm": 0.056, "abbe_number": null, "onset_of_direct_absorption_at_1_per_μm_eV": 2.41, "onset_above_band_gap_eV": 0.14, "onset_of_direct_absorption_at_10_per_μm_eV": 2.74, "direct_absorption_at_589_nm_per_μm": 0, "efficiency_of_an_ideal_solar_cell_0.5_μm_thick_by_direct_absorption_percent": 13.5}, "structure": {"cell": {"a": 12.632, "b": 7.53, "c": 7.374, "beta": 117.53}, "sites": [["Ag", "2a", 0, 0, 0], ["Ag", "4b", 0.2424, 0.2001, 0.5349], ["Re", "2a", 0.6223, 0, 0.9697], ["Br", "2a", 0.5174, 0, 0.1764], ["Br", "2a", 0.7356, 0, 0.7502], ["Br", "2a", 1.0534, 0, 0.3848], ["Br", "4b", 0.26, 0.2587, 0.1731], ["Br", "4b", 0.4833, 0.2354, 0.7298]], "relaxed_in": "r²SCAN+rVV10", "starting_structure": "a calculated one from the Alexandria database"}, "ground_state": {"method": "r²SCAN+rVV10", "program": "dft", "energy_above_hull_meV_per_atom": 55, "magnetic_order": "antiferromagnetic"}, "notes_on_the_results": {"notes": ["Every transition is moved up by 0.91 eV, which makes the least direct gap 2.35 eV, as in HSE06. The band gap in HSE06 is 2.27 eV, and without phonons nothing is absorbed between the two.", "The transition across r²SCAN+rVV10's least direct gap is weak: its Kane energy 2|p|²/m is 0.07 eV, as a mean over polarisations. No transition at that point up to 3.0 eV higher has a mean Kane energy of 1 eV.", "Some polarisation reaches 1 per μm at 2.37 eV, and at 2.47 eV all of them do, a spread of 0.11 eV. The first polarisation lies at 18° from b and the last at 14° from c, 84° apart.", "Up to 9 eV, the mean ε₂, smoothed by 0.1 eV, has a peak of 3.1 at 3.7 eV.", "The mean index rises by 0.3199 from 656 to 486 nm, for an Abbe number of 4.4, which doesn't count, since the crystal absorbs at or near those wavelengths.", "Sunlight (AM1.5G) offers 9.5 mA/cm² above the band gap of 2.27 eV, of which a film 500 nm thick on a mirror, with no reflection at its front, absorbs 7.5 by direct transitions. With only the radiative loss of a perfect absorber with that gap, a film's efficiency would be 13.5%.", "The remaining notes are on the crystal's structure and ground state.", "The crystal's relaxation moved far from the starting structure.", "The crystal's strongest bonds, judged by their lengths, formed layers before its relaxation, and now form a three-dimensional network."]}, "run_times": {"this_property": ["HSE06 single point with band energies (22 atoms, 12 k-points, bands at 7 k-points, spin-polarised): 2.1 min on 32 vCPUs (Intel Xeon).", "r²SCAN+rVV10 single point with independent-particle optics (22 atoms, 108 k-points, 241 bands, k·p interpolation between the k-points, spin-polarised): 2.8 min on 16 vCPUs (AMD EPYC).", "r²SCAN+rVV10 single point with independent-particle optics (22 atoms, 108 k-points, 1 k-point for the optics, 44 empty bands, spin-polarised): 2.1 min on 16 vCPUs (AMD EPYC).", "Together these used 2.4 vCPU-hours."]}}